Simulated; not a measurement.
{"formula": "Sr2Rh4GaSb3", "space_group": "P-4m2", "property": "electric field gradients and quadrupole couplings", "method": {"name": "r²SCAN", "program": "dft", "known_error": "In our tests on 74 crystals, 83 quadrupole couplings of various elements lay typically 10% from the measured ones, and within 25% four times in five, though small ones can be far off."}, "notes": ["The gradients are for atoms at rest. Vzz is the tensor's principal value of largest size. A coupling is the size of eQVzz/h, for the isotope's tabulated quadrupole moment Q (Stone, IAEA, INDC(NDS)-0833, 2021). A site's number counts its element's sites in the structure's order.", "Spin–orbit coupling is left out, which can move the gradients at and beside Sb. In our tests it moved some heavy elements' by next to nothing, and Bi's in Bi₂Se₃ by over half."], "caution": "Some of these results are doubtful; see the notes after them.", "values": {"sites": {"Sr": {"Vzz_1e21_V_per_m2": 1.4, "asymmetry": 0.21, "isotope": "87Sr", "quadrupole_coupling_size_MHz": 10.4, "highest_NQR_line_MHz": 1.72}, "Rh1": {"Vzz_1e21_V_per_m2": -2.36, "asymmetry": 0.0}, "Rh2": {"Vzz_1e21_V_per_m2": -1.41, "asymmetry": 0.0}, "Rh3": {"Vzz_1e21_V_per_m2": 7.01, "asymmetry": 0.27}, "Ga": {"Vzz_1e21_V_per_m2": -2.34, "asymmetry": 0.0, "isotope": "69Ga", "quadrupole_coupling_size_MHz": 9.66, "highest_NQR_line_MHz": 4.83}, "Sb1": {"Vzz_1e21_V_per_m2": -11.8, "asymmetry": 0.0, "Vzz_axis": "along c", "isotope": "121Sb", "quadrupole_coupling_size_MHz": 155, "highest_NQR_line_MHz": 46.5}, "Sb2": {"Vzz_1e21_V_per_m2": -5.78, "asymmetry": 0.37, "Vzz_axis": "along c (towards a neighbouring Rh)", "isotope": "121Sb", "quadrupole_coupling_size_MHz": 75.9, "highest_NQR_line_MHz": 22.2}}}, "structure": {"cell": {"a": 4.439, "c": 10.762}, "sites": [["Sr", "2g", 0, 0.5, 0.2555], ["Rh", "1a", 0, 0, 0], ["Rh", "1b", 0.5, 0.5, 0], ["Rh", "2g", 0, 0.5, 0.6237], ["Ga", "1c", 0.5, 0.5, 0.5], ["Sb", "1d", 0, 0, 0.5], ["Sb", "2g", 0, 0.5, 0.8665]], "relaxed_in": "r²SCAN", "starting_structure": "a calculated one from the Alexandria database"}, "ground_state": {"method": "r²SCAN", "program": "dft", "energy_above_hull_meV_per_atom": 17, "magnetic_order": "none"}, "notes_on_the_results": {"notes": ["By Löwdin's projections, Sb1's p orbital along the axis of Vzz holds 1.20 electrons, and the two across it 1.04 each on average; Sb2's p orbital along the axis of Vzz holds 1.13 electrons, and the two across it 1.13 each on average. These counts move charge from anions to cations, so they compare only between sites with like neighbours, and to about 0.03 electron. In our tests an imbalance of under 0.2 electron followed the gradient poorly.", "At Sr, Rh1, Rh2, Rh3 and Ga, a coarser mesh of k-points may change the gradient by up to a quarter, or by 0.04 × 10²¹ V/m² where it is small."]}, "run_times": {"this_property": ["r²SCAN single point with electric field gradients (10 atoms, 1,960 k-points): 32 s on 16 vCPUs (AMD EPYC).", "r²SCAN single point with electric field gradients (10 atoms, 864 k-points): 53 s on 4 vCPUs (AMD EPYC).", "r²SCAN single point (10 atoms, 512 k-points): 40 s on 4 vCPUs (AMD EPYC).", "Together these used 15 vCPU-minutes."]}}